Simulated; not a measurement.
{"formula": "Cs2Ge3Cl8", "space_group": "C2/m", "property": "effective masses", "method": {"name": "r²SCAN+rVV10 without spin–orbit coupling or phonons, as the bare bands' conductivity masses, averaged over each edge's carriers at 300 K", "program": "The DFT code and BoltzTraP2 26.3.1", "known_error": "We have no test on bands as narrow as its holes', whose masses depend strongly on the functional, and whose real carriers often hop as small polarons, while in our tests the electrons' masses of 12 semiconductors were 8% off HSE06's."}, "notes": ["A carrier's mass is the harmonic mean over directions.", "The distance to the next band is the least at one k-point, among the states within 0.1 eV of the edge.", "Values are capped at 50 mₑ. A heavier mass is only rough, and the interpolation's noise can make it far too light.", "Coordinates of k are in the reciprocal axes of the conventional cell.", "The remaining notes are on the crystal's structure and ground state.", "The gap of a halide in r²SCAN+rVV10 is typically 25 to 35% too narrow, by our tests."], "caution": "The crystal's structure or ground state is in some doubt; see the notes after the results.", "values": {"electron_mass_mₑ": 1.5, "electron_masses_by_direction_mₑ": {"along b": 0.6, "along c": 2.7, "normal to the bc plane": "over 50"}, "electron_density_of_states_mass_mₑ": 3.8, "effective_density_of_conduction_states_at_300_K_per_cm3": 1.9e+20, "conduction_bottom_at": "zone-boundary point k = (0.5, 0.5, −0.5)", "distance_to_the_next_conduction_band_eV": 0.32, "hole_mass_mₑ": 5.4, "hole_masses_by_direction_mₑ": {"along b": 2.1, "at 30° from the normal to the ab plane": 15, "at 9° from [10−1]": "over 50"}, "hole_density_of_states_mass_mₑ": 9.0, "effective_density_of_valence_states_at_300_K_per_cm3": 6.7e+20, "valence_top_at": "near k = (0, 0.46, 0.5)", "distance_to_the_next_valence_band_eV": 0.29}, "structure": {"cell": {"a": 16.065, "b": 7.284, "c": 7.26, "beta": 106.94}, "sites": [["Cs", "4i", 0.262, 0, 0.8004], ["Ge", "2a", 0, 0, 0], ["Ge", "4h", 0, 0.2439, 0.5], ["Cl", "4i", 0.1199, 0, 0.3469], ["Cl", "4i", 0.4051, 0, 0.5446], ["Cl", "8j", 0.0892, 0.2499, 0.866]], "relaxed_in": "r²SCAN+rVV10", "starting_structure": "a calculated one from the Alexandria database"}, "ground_state": {"method": "r²SCAN+rVV10", "program": "dft", "energy_above_hull_meV_per_atom": 105, "magnetic_order": "none"}, "notes_on_the_results": {"notes": ["Electrons, whose edge lies at the zone-boundary point k = (0.5, 0.5, −0.5): 0.60 mₑ along b, 2.72 along c and 120 normal to the bc plane, with a harmonic mean of 1.47. Their density-of-states mass, with all bands and valleys, is 3.83 mₑ. At the edge's own wavevector, the next band lies 0.44 eV higher. Among the states within 0.1 eV of the edge, that vertical distance falls to about 0.32 eV.", "The valence band comes within 0.02 eV of its top at the zone-boundary point k = (0.5, 0.5, −0.5) too.", "Holes, whose edge lies at a point near k = (0, 0.46, 0.5): 2.07 mₑ along b, 15.4 at 30° from the normal to the ab plane and 80 at 9° from [10−1], with a harmonic mean of 5.36. Their band comes within 0.02 eV of that edge at the zone-boundary point k = (0.5, 0.5, −0.5), where the gap counts as direct. Their density-of-states mass, with all bands and valleys, is 8.97 mₑ. At the edge's own wavevector, the next band lies 0.37 eV lower. Among the states within 0.1 eV of the edge, that vertical distance falls to about 0.29 eV.", "The remaining notes are on the crystal's structure and ground state.", "The crystal's relaxation moved far from the starting structure."]}, "run_times": {"this_property": ["r²SCAN+rVV10 single point with band energies, 5 runs (13 atoms, 30 k-points): from 11 s (bands at 40 k-points) to 25 s (bands at 320 k-points) on 16 vCPUs (Intel Xeon), summing to 1.8 min.", "r²SCAN+rVV10 single point with band energies (13 atoms, 30 k-points, bands at 1 k-point): 14 s on 4 vCPUs (Intel Xeon).", "BoltzTraP2, band interpolation and Boltzmann transport (13 atoms, 4 bands, 543 irreducible k-points): 4 s on 4 vCPUs (AMD EPYC).", "Together these used 29 vCPU-minutes."]}}